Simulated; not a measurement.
{"formula": "Zr6MoRu5", "space_group": "Cmmm", "property": "Mössbauer parameters", "of": {"nucleus": "99Ru"}, "method": {"name": "r²SCAN", "program": "dft", "known_error": "In our tests its isomer shifts missed 11 measured ones by 0.06 mm/s on average, of a range of 1.9."}, "notes": ["The parameters are for atoms at rest. Velocities are for the γ ray of 89.4 keV. The coupling is eQVzz, for the excited level's tabulated quadrupole moment Q of +231 mb (Stone, IAEA, INDC(NDS)-0833, 2021). A site's number counts its element's sites in the structure's order.", "The isomer shift is against Ru metal, from the density at the nucleus by a straight line that is fitted to the measured shifts of 11 sites. Four of those are complex ions, which we calculated in salts of our own choice. We haven't compared this nucleus's calculated couplings with measured ones."], "structure": {"cell": {"a": 4.622, "b": 13.869, "c": 6.54}, "sites": [["Zr", "4k", 0, 0, 0.2497], ["Zr", "8n", 0, 0.3335, 0.2492], ["Mo", "2b", 0.5, 0, 0], ["Ru", "2c", 0.5, 0, 0.5], ["Ru", "4i", 0, 0.1679, 0], ["Ru", "4j", 0, 0.1674, 0.5]], "relaxed_in": "r²SCAN", "starting_structure": "a calculated one from the Alexandria database"}, "values": {"sites": {"Ru1": {"isomer_shift_mm_per_s": -0.04, "quadrupole_coupling_mm_per_s": -0.43, "Vzz_1e21_V_per_m2": -5.5, "asymmetry": 0.02, "Vzz_axis": "along c"}, "Ru2": {"isomer_shift_mm_per_s": -0.01, "quadrupole_coupling_mm_per_s": 0.27, "Vzz_1e21_V_per_m2": 3.51, "asymmetry": 0.06, "Vzz_axis": "along c"}, "Ru3": {"isomer_shift_mm_per_s": -0.08, "quadrupole_coupling_mm_per_s": null}}, "mean_isomer_shift_mm_per_s": -0.04}, "ground_state": {"method": "r²SCAN", "program": "dft", "energy_above_hull_meV_per_atom": 16, "magnetic_order": "none"}, "notes_on_the_results": {"notes": ["At Ru1, a coarser mesh of k-points changes the quadrupole coupling by 0.04 mm/s.", "At Ru2, a coarser mesh of k-points changes the quadrupole coupling by 0.02 mm/s.", "At Ru3 the calculation gives a quadrupole coupling eQVzz of 0.00 mm/s, from Vzz = +0.044 along b and η = 0.01 (a coarser mesh of k-points changes it by 0.02 mm/s), with Vzz in 10²¹ V/m². The mesh changes the quadrupole coupling by more than its size, so it isn't given as a value.", "By Löwdin's projections, Ru1's d orbitals hold 7.42 electrons, and dxy + dx²−y² − (dxz + dyz)/2 − dz² is −0.02, with z along the axis of Vzz; Ru2's d orbitals hold 7.41 electrons, and dxy + dx²−y² − (dxz + dyz)/2 − dz² is +0.01, with z along the axis of Vzz; Ru3's d orbitals hold 7.45 electrons, and dxy + dx²−y² − (dxz + dyz)/2 − dz² is 0.00, with z along the axis of Vzz. These counts move charge from anions to cations, so they compare only between sites with like neighbours, and to about 0.03 electron. A positive imbalance makes Vzz more positive, but uneven p orbitals, which aren't counted, often outweigh it."]}, "run_times": {"this_property": ["r²SCAN single point with electric field gradients, 2 runs (12 atoms): 8 s (432 k-points) and 27 s (900 k-points) on 16 vCPUs.", "r²SCAN single point (12 atoms, 432 k-points): 13 s on 16 vCPUs (AMD EPYC).", "Together these used 13 vCPU-minutes."]}}